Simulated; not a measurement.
{"reaction": "Mg(NEt2)2 + H2O → Mg(NEt2)(OH) + HNEt2", "what": "Exchange of NEt2 in bis(diethylamido)magnesium with H2O, in the gas", "ligands": {"NEt2": "diethylamido", "OH": "hydroxo"}, "about": "Each species is calculated as one uncharged molecule in vacuum, in its lowest form found, whatever its form in a real solid, liquid or vapour. Molecules are chosen to fill series, and some have never been made.", "series": ["Exchange of NEt2 in M(NEt2)2 with H2O, in the gas", "Exchange of X in MgX2 with H2O, in the gas"], "method": {"program": "The DFT code, in Gaussian basis sets, with all electrons and scalar relativity (X2C).", "structures": "Shapes, conformers and spins were searched with the learned potential OrbMol-v2. The lowest few of each spin were then relaxed in PBE0-D3(BJ), which also gave the harmonic vibrations. That used x2c-TZVPPall on C and H, and the energies' basis on other atoms.", "energies": "Single points on those structures, each with a search for lower electronic states, in x2c-TZVPPall (quadruple zeta from K on) with added diffuse functions, and with no counterpoise correction. Open shells are unrestricted, and so is a singlet where that lowers it. Each species has the spin that is lowest in ωB97M-V, which is the main method. ωB97M(2) is a double hybrid.", "CCSD(T)": "On restricted Hartree–Fock orbitals, in x2c-TZVPPall, plus MP2's change on going to x2c-QZVPPall with added diffuse functions. Hf to Hg instead have cc-pwCVTZ-PP and cc-pwCVQZ-PP, with core potentials. The valence is correlated, with any shells just under it, and the rest is frozen. It isn't extrapolated to a complete basis.", "thermal_terms": "An ideal gas at 1 bar, of rigid rotors with PBE0-D3(BJ)'s unscaled harmonic vibrations. The entropy of modes under about 100 cm⁻¹ is damped by Grimme's formula. Only one conformer counts, so entropies and free energies of floppy molecules are rough. All the methods share these terms, and the spin–orbit shift.", "charges_and_bond_orders": "Intrinsic charges and spin populations come from the DFT code's own form of intrinsic atomic orbitals, and bond orders are Wiberg–Mayer indices in similar orbitals.", "spin_orbit_coupling": "Only degenerate radicals' first-order lowering is counted, from their PBE0 orbitals, or for a free atom from the DFT code's built-in PBE atom."}, "check_against_measurements": "This reaction counts as unchecked, as the check had too few cases like it. On 30 measured exchange enthalpies (nearly all the mean, per ligand, of replacing all of a centre's halides, methyls or hydrides with HF or water), ωB97M-V is off by a mean of 5 kJ/mol (11%), and passes the marks that were set beforehand.", "check_of_the_search": "Of 139 random reactions that were searched again, with 2.5 times the effort and other random starts, 0 of 263 species and 2 of 32 saddles came out over 4 kJ/mol lower. The largest fall in a barrier was 41 kJ/mol (13%). The reaction enthalpies moved by a mean of 0.1 kJ/mol (0.04%). That leaves out 1 whose repeat hadn't ended.", "products_less_reactants": {"enthalpy_at_298_K_kJ_per_mol": {"ωB97M-V": -55.2, "PBE0-D3(BJ)": -49.1, "r²SCAN-D4": -54.7, "ωB97M(2)": -54.6, "CCSD(T)": -53.6}, "agreement": "The 5 values agree on its sign. They span 6 kJ/mol, or 11% of ωB97M-V's.", "its_parts_kJ_per_mol": {"ωB97M-V electronic energy": -59.3, "spin–orbit shift": 0.0, "PBE0-D3(BJ) zero-point energy": 7.1, "heating to 298 K": -3.0}, "PBE0-D3(BJ)_entropy_at_298_K_J_per_mol_K": 46, "ωB97M-V_Gibbs_energy_at_1_bar_kJ_per_mol": {"298 K": -69, "500 K": -80, "700 K": -92}, "D3(BJ)_dispersion's_part_of_PBE0's_value_kJ_per_mol": 11.4}, "barrier": {"path": "One step, in the reactant's spin, in which one molecule of the co-reactant binds to the centre, and passes a hydrogen to the leaving ligand's donor atom. No other mechanism was searched, and one may be faster. Any complex of the two reactants isn't calculated here. Where a Lewis acid meets a base such as NH3 or H2O, the barrier from their complex can be higher by 100 kJ/mol or more.", "no_result": "The learned potential OrbMol-v2 found a saddle point, but neither PBE0-D3(BJ) nor ωB97M-V gave one from it that joins these reactants and products. That doesn't show that there is none."}, "species": [{"species": "Mg(NEt2)2", "name": "bis(diethylamido)magnesium", "formula": "C8H20MgN2", "spin": "singlet", "starts_relaxed": {"by the learned potential": 72, "by DFT, until clearly higher": 2}, "in_PBE0-D3(BJ)": {"bonds_to_the_centre": [{"ligand": "NEt2", "count": 2, "distances_Å": {"Mg–N": 1.909}, "bond_order": 0.39, "relaxed_force_constant_N_per_m": 251, "ligand's_intrinsic_charge_e": -0.79}], "angles_degrees": {"N–Mg–N": [180]}, "centre's_charge_e": {"intrinsic": 1.58, "Bader": 1.68}, "dipole_moment_D": 0.0, "highest_filled_level_eV": -5.26, "orbital_gap_eV": 4.88, "zero_point_energy_kJ_per_mol": 720.4, "entropy_at_298_K_J_per_mol_K": 525, "strongest_harmonic_infrared_bands_[cm⁻¹,km/mol]": [[1227, 355], [2921, 331], [2925, 544], [3010, 145], [3070, 144]], "atoms_Å": "Mg 0.000 0.000 0.000; C -1.772 1.587 1.885; C -0.408 2.248 1.867; N 0.495 1.547 1.003; C 1.806 2.127 0.965; C 2.714 1.362 0.024; H -2.477 2.116 2.527; H -2.207 1.562 0.879; H -1.701 0.559 2.260; H -0.022 2.291 2.901; H -0.528 3.301 1.555; H 1.769 3.182 0.642; H 2.267 2.144 1.969; H 2.323 1.387 -1.000; H 2.808 0.315 0.336; H 3.721 1.780 -0.006; C -0.185 -0.226 -3.022; C -0.567 -1.569 -2.434; N -0.495 -1.547 -1.003; C -0.831 -2.804 -0.400; C -0.758 -2.722 1.111; H -0.249 -0.220 -4.111; H -0.850 0.565 -2.655; H 0.846 0.036 -2.756; H 0.098 -2.343 -2.858; H -1.582 -1.833 -2.782; H -0.157 -3.609 -0.745; H -1.847 -3.128 -0.689; H 0.250 -2.441 1.439; H -0.997 -3.674 1.587; H -1.469 -1.981 1.495"}}, {"species": "H2O", "name": "water", "formula": "H2O", "smiles": "O", "spin": "singlet"}, {"species": "Mg(NEt2)(OH)", "name": "(diethylamido)(hydroxo)magnesium", "formula": "C4H11MgNO", "spin": "singlet", "starts_relaxed": {"by the learned potential": 32, "by DFT, until clearly higher": 1}, "in_PBE0-D3(BJ)": {"bonds_to_the_centre": [{"ligand": "NEt2", "count": 1, "distances_Å": {"Mg–N": 1.903}, "bond_order": 0.4, "relaxed_force_constant_N_per_m": 258, "ligand's_intrinsic_charge_e": -0.79}, {"ligand": "OH", "count": 1, "distances_Å": {"Mg–O": 1.781}, "bond_order": 0.33, "relaxed_force_constant_N_per_m": 200, "ligand's_intrinsic_charge_e": -0.87}], "angles_degrees": {"N–Mg–O": [177]}, "centre's_charge_e": {"intrinsic": 1.66, "Bader": 1.72}, "dipole_moment_D": 0.99, "highest_filled_level_eV": -5.46, "orbital_gap_eV": 4.69, "zero_point_energy_kJ_per_mol": 391.7, "entropy_at_298_K_J_per_mol_K": 427, "strongest_harmonic_infrared_bands_[cm⁻¹,km/mol]": [[206, 136], [801, 101], [1227, 171], [2927, 160], [2932, 218]], "atoms_Å": "Mg 0.000 0.000 0.000; C 0.525 0.527 -2.928; C -0.521 -0.565 -2.841; N -0.833 -0.867 -1.474; C -1.820 -1.897 -1.324; C -2.104 -2.165 0.140; H 0.166 1.450 -2.457; H 1.455 0.219 -2.434; H 0.779 0.774 -3.960; H -1.419 -0.244 -3.397; H -0.148 -1.458 -3.374; H -2.765 -1.623 -1.826; H -1.494 -2.838 -1.801; H -2.854 -2.946 0.278; H -2.485 -1.263 0.635; H -1.197 -2.495 0.660; O 0.850 0.746 1.375; H 0.888 1.425 2.035"}}, {"species": "HNEt2", "name": "diethylamine", "formula": "C4H11N", "smiles": "CCNCC", "spin": "singlet"}], "run_times": ["search over shapes, conformers and spins, with the learned potential OrbMol-v2, 4 runs (3 to 31 atoms): 13 to 329 s each on 4 vCPUs (AMD EPYC).", "PBE0-D3(BJ) relaxations and vibrations, in the DFT code (31 atoms): 196 s on 16 vCPUs (AMD EPYC).", "single points in four functionals, with PBE0's charges and bond orders, in the DFT code (31 atoms): 127 s on 16 vCPUs (AMD EPYC).", "PBE0-D3(BJ) relaxations and vibrations, in the DFT code, 2 runs (3 to 16 atoms): 7 to 40 s each on 4 vCPUs (AMD EPYC).", "single points in four functionals, with PBE0's charges and bond orders, in the DFT code, 2 runs (3 to 16 atoms): 13 to 66 s each on 4 vCPUs (AMD EPYC).", "PBE0-D3(BJ) relaxations and vibrations, in the DFT code (18 atoms): 127 s on 8 vCPUs (AMD EPYC).", "single points in four functionals, with PBE0's charges and bond orders, in the DFT code (18 atoms): 88 s on 8 vCPUs (AMD EPYC).", "CCSD(T) in a triple-zeta basis, and MP2 in a quadruple-zeta one, in the DFT code (31 atoms): 51 s on one H200.", "CCSD(T) in a triple-zeta basis, and MP2 in a quadruple-zeta one, in the DFT code (3 atoms): 3 s on 4 vCPUs (AMD EPYC).", "CCSD(T) in a triple-zeta basis, and MP2 in a quadruple-zeta one, in the DFT code, 2 runs (16 to 18 atoms): 30 to 268 s each on 16 vCPUs (AMD EPYC, Intel Xeon).", "search for the saddle point, with the learned potential OrbMol-v2 (34 atoms): 1,506 s on 4 vCPUs (AMD EPYC).", "PBE0-D3(BJ) saddle search and vibrations, in the DFT code (34 atoms): 318 s on 16 vCPUs (Intel Xeon).", "ωB97M-V saddle search, relaxations and vibrations, in the DFT code (34 atoms): 477 s on 32 vCPUs (Intel Xeon)."]}